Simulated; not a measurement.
{"material": "amorphous Ge₃₅Se₄₉Te₁₆", "family": "infrared chalcogenide glasses", "design": {"base": "Se", "second": "Ge", "second_percent": 35, "third": "Te", "third_percent": 16, "fourth": null, "fourth_percent": 0}, "nominal_atomic_percent": {"Ge": 35.0, "Se": 49.0, "Te": 16.0}, "method": "A learned potential (a NEP) cooled 6 melts of about 100 atoms (starting temperature 1200 K) at 0.7 K/ps, under 0.3 GPa, and another, PET-MAD, annealed them. r²SCAN+rVV10 then relaxed each glass's atoms and volume at 0 K. The melts were cooled under a load, which was chosen to bring six trial glasses near their measured densities. So fast a quench leaves more disorder than a real glass has, and the composition may really crystallise or unmix. VASP then calculated the cells in r²SCAN+rVV10 at one k-point, without spin. A cell counts as relaxed if no force is over 0.15 eV/Å. A learned potential proposes how the ions follow a strain or a field, and directions in which it slides are pinned. That can leave one cell's modulus a fifth too high. The moduli are Voigt's averages, an upper bound. Neighbours are counted within 0.4 Å of the sum of their covalent radii but not across four-membered rings, and their means are over the atoms. The mean bond length averages each kind of bond's median. The formation energy is from the elements' crystals and molecules, whose runs had their own cutoff and k-meshes, with no correction. The electrons' responses are plain r²SCAN's. The spectrum is of independent electrons on a finer mesh, with the empty bands raised by HSE06's shift. Tauc's line is fitted where α is 100,000 to 400,000 per cm. The index is at 1550 nm, from that spectrum alone. The index leaves out the defects' absorption, below the Tauc gap or under 0.25 eV in r²SCAN. A nearly gapless cell's index can be a fifth from the others'.", "check_against_measurements": {"summary": "Against measurements on chalcogenide films and glasses, this method's mean error, and its root-mean-square error in a change, were: density 3% low and 4% (32 cases, and 1 with no value); Young's modulus 14% low and 20% (32 cases); index 7% high and 11% (18 cases); dielectric constant κ 4% high and 24% (8 cases, and 2 with no value); Tauc gap 22% low and 29% (27 cases). Over amorphous materials of all sorts, they were 1% high and 2% for 50 bond lengths, and 1% high and 13% for 53 coordination numbers. Between like materials the Tauc gap did no better than predicting no change. There were too few cases to judge dielectric constant κ. No formation energy or thermal conductivity was compared.", "properties": {"density": {"bar": "met", "least_change_taken_as_resolved": "10%"}, "Young's modulus": {"bar": "missed, with an error in a change of 20%, against a bar of 13% and 44% for predicting no change", "least_change_taken_as_resolved": "22%"}, "refractive index": {"bar": "missed, with an error in a change of 11%, against a bar of 3.5% and 22% for predicting no change", "least_change_taken_as_resolved": "13%"}, "mean bond length": {"bar": "missed, with an error in a change of 2.7% among films, against a bar of 2% and 22% for predicting no change", "least_change_taken_as_resolved": "4%"}, "mean coordination number": {"bar": "missed, with an error in a change of 13% (15% among films), against a bar of 10% and 69% for predicting no change", "least_change_taken_as_resolved": "17%"}}, "failed": {"Tauc gap, between like materials": "an error in a change of 29%, against a bar of 9% and 24% for predicting no change"}}, "remarks": ["Tauc's line is fitted to the cells' mean r²SCAN spectrum of independent electrons, raised by that much, where α is 100,000 to 400,000 cm⁻¹."], "density_g_per_cm3": {"mean": 4.567, "standard_error": 0.014, "cells": 6}, "youngs_modulus_gpa": {"mean": 19.612, "standard_error": 0.859, "cells": 6}, "refractive_index": {"mean": 2.941, "standard_error": 0.023, "cells": 4}, "static_dielectric_constant": {"mean": 12.951, "standard_error": 0.532, "cells": 4}, "tauc_gap_ev": {"mean": 1.051, "standard_error": 0.043, "cells": 4}, "mean_coordination": {"mean": 2.7, "standard_error": 0.009, "cells": 6}, "mean_bond_length_angstrom": {"mean": 2.451, "standard_error": 0.003, "cells": 6}, "formation_energy_ev_per_atom": {"mean": -0.136, "standard_error": 0.002, "cells": 6}, "reuss_lower_bound_on_youngs_modulus_gpa": 18.043, "neighbours": {"Ge": {"Ge": {"number": 0.152, "median_distance_angstrom": 2.517}, "Se": {"number": 2.876, "median_distance_angstrom": 2.391}, "Te": {"number": 0.729, "median_distance_angstrom": 2.62}}, "Se": {"Ge": {"number": 2.054, "median_distance_angstrom": 2.391}, "Te": {"number": 0.054, "median_distance_angstrom": 2.637}}, "Te": {"Ge": {"number": 1.594, "median_distance_angstrom": 2.62}, "Se": {"number": 0.167, "median_distance_angstrom": 2.637}, "Te": {"number": 0.417, "median_distance_angstrom": 2.759}}}, "spectrum": {"note": "Near and below the gap it includes the defect states that so fast a quench leaves.", "photon_energy_ev": [0.1, 0.6, 1.1, 1.6, 2.1, 2.6, 3.1, 3.6, 4.1], "epsilon_2": [0.0, 0.0, 0.531, 1.859, 4.169, 5.769, 6.817, 7.427, 7.937]}, "notes_on_the_results": {"remarks": ["HSE06's highest filled and lowest empty levels at Γ, which may be a defect's, lie 1.38, 1.03, 1.01, 1.18 eV apart in the cells. It puts the six levels on each side of the gap 0.45 eV further apart, on average, than r²SCAN does.", "The cells' own indices are 2.874, 2.946, 2.958, 2.984, and those cells' mean density is 4.562 g/cm³."]}, "run_times": ["melt and quench on a learned NEP in LAMMPS, and an anneal on PET-MAD-S 1.6, 6 runs (100 atoms): 960 to 1,015 s each on 4 vCPUs (AMD EPYC).", "r²SCAN+rVV10 relaxation in VASP, 6 runs (100 atoms): 441 to 1,413 s each on 16 vCPUs (AMD EPYC, Intel Xeon).", "r²SCAN response to a field in VASP, 4 runs (100 atoms): 1,812 to 2,625 s each on 16 vCPUs (AMD EPYC).", "r²SCAN+rVV10 force constants in VASP, 4 runs (100 atoms): 502 to 997 s each on 16 vCPUs (AMD EPYC, Intel Xeon).", "r²SCAN+rVV10 elastic constants in VASP, 6 runs (100 atoms): 728 to 1,623 s each on 16 vCPUs (AMD EPYC, Intel Xeon).", "HSE06 levels in VASP, 4 runs (100 atoms): 201 to 233 s each on 16 vCPUs (AMD EPYC).", "r²SCAN optical spectrum in VASP, 4 runs (100 atoms): 435 to 791 s each on 16 vCPUs (AMD EPYC)."]}